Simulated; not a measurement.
{"formula": "GaAsO4", "space_group": "C222_1", "property": "refractive index and optical absorption", "method": {"name": "r²SCAN by independent particles, moved to HSE06's gap, without excitons, local fields, phonons or spin–orbit coupling", "program": "dft", "known_error": "In our tests on 54 crystals with direct gaps over 1.2 eV, it missed the refractive index measured below the gap by 3% on average, while Abbe numbers were about a quarter too high, and absorption near the edge was often only half the measured."}, "notes": ["The remaining notes are on the crystal's structure and ground state.", "A real form can lie above another if it is made at high pressure or temperature. DFT can also misrank two forms, as r²SCAN puts rutile above anatase, and hcp Co above bcc.", "The gap in r²SCAN is typically 20 to 30% too narrow, by our tests."], "caution": "The crystal's structure or ground state is in some doubt; see the notes after the results.", "values": {"refractive_index_at_long_wavelengths": 1.64, "electronic_permittivity": 2.7, "refractive_index_at_589_nm": 1.66, "refractive_index_at_589_nm_by_polarisation": {"along a": 1.65, "along b": 1.65, "along c": 1.68}, "birefringence_at_long_wavelengths": 0.032, "birefringence_at_589_nm": 0.033, "abbe_number": 51, "onset_of_direct_absorption_at_1_per_μm_eV": 5.91, "onset_above_band_gap_eV": 0.47, "onset_of_direct_absorption_at_10_per_μm_eV": 6.31, "direct_absorption_at_589_nm_per_μm": 0, "efficiency_of_an_ideal_solar_cell_0.5_μm_thick_by_direct_absorption_percent": 0.0}, "structure": {"cell": {"a": 7.048, "b": 7.068, "c": 7.139}, "sites": [["Ga", "4a", 0.1752, 0, 0], ["As", "4b", 0, 0.3293, 0.25], ["O", "8c", 0.0216, 0.2027, 0.0514], ["O", "8c", 0.1921, 0.4672, 0.282]], "relaxed_in": "r²SCAN", "starting_structure": "a calculated one from the Materials Project"}, "ground_state": {"method": "r²SCAN", "program": "dft", "energy_above_hull_meV_per_atom": 13, "magnetic_order": "none"}, "notes_on_the_results": {"notes": ["Every transition is moved up by 1.28 eV, which makes the least direct gap 5.44 eV, as in HSE06. That is also its band gap.", "The transition across r²SCAN's least direct gap, at Γ, is forbidden or nearly so: its Kane energy 2|p|²/m is under 0.01 eV. The first transition at that point whose mean Kane energy is 1 eV or more lies 0.47 eV higher.", "Direct absorption that is under 1 per μm, but can still matter in a thick piece, begins at the least direct gap of 5.44 eV.", "Some polarisation reaches 1 per μm at 5.88 eV, and at 6.07 eV all of them do, a spread of 0.19 eV. By axis, it is first reached at 5.88 eV along a, 5.90 eV along b and 6.07 eV along c.", "Up to 12 eV, the mean ε₂, smoothed, has peaks of 2.2 at 8.2 eV and 1.8 at 9.5 eV.", "The onsets share the error of HSE06's gap. In our tests on crystals other than halides to which it gave 4 to 6 eV, HSE06 missed 14 measured band gaps by 0.4 eV on average, nearly always too narrow, and 28 edges of absorption by as much, either way.", "The remaining notes are on the crystal's structure and ground state.", "The crystal lies 13 meV per atom above another structure of this formula, a measured one (COD 1518033) in space group P3_121."]}, "run_times": {"this_property": ["HSE06 single point with band energies (12 atoms, 32 k-points, bands at 1 k-point): 23 s on 16 vCPUs (AMD EPYC).", "r²SCAN single point with independent-particle optics, 2 runs (12 atoms, 96 k-points): 25 s (1 k-point for the optics, 22 empty bands) and 4.7 min (38 empty bands) on 4 vCPUs (Intel Xeon).", "Together these used 26 vCPU-minutes."]}}